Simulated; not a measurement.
{"formula": "Na4BeAlSi4O12Cl", "space_group": "I-4", "property": "infrared spectrum", "method": {"name": "r²SCAN, from the harmonic vibrations at Γ and the Born charges", "program": "dft", "known_error": "In our tests of r²SCAN on 200 measured infrared and Raman lines of 41 crystals, half of the frequencies were within 1.6% and nine in ten within 7%, soft ones worst, but no intensity was compared with a measurement."}, "notes": ["By symmetry, the optical modes are 15A, seen in Raman spectra alone; and 17B + 17E, seen in both Raman and infrared spectra.", "Only a few kinds of bond are examined in naming a mode's motion, so it may also stretch others.", "The lines are at their harmonic, transverse frequencies. Stability away from Γ wasn't calculated. Intensities are areas, averaged over directions and for a mole of the formula as it's written. A relative one has the largest as 100, and is null where symmetry forbids the line. Brackets give the direction of the field that is absorbed. Only the main shares of the kinetic energy are given.", "The remaining notes are on the crystal's structure and ground state.", "The gap in r²SCAN is typically 20 to 30% too narrow, by our tests."], "caution": "The crystal's structure or ground state is in some doubt; see the notes after the results.", "structure": {"cell": {"a": 8.623, "c": 8.869}, "sites": [["Na", "8g", 0.1543, 0.3015, 0.0677], ["Be", "2a", 0, 0, 0], ["Al", "2b", 0, 0, 0.5], ["Si", "8g", 0.0141, 0.2464, 0.7541], ["O", "8g", 0.0385, 0.8474, 0.8992], ["O", "8g", 0.0783, 0.1476, 0.6125], ["O", "8g", 0.1329, 0.6508, 0.6909], ["Cl", "2c", 0, 0.5, 0.25]], "relaxed_in": "r²SCAN", "starting_structure": "a measured one from the Crystallography Open Database"}, "values": {"infrared_active_lines": 34, "strongest_line_cm-1": 974, "its_intensity_km_per_mol": 4101, "total_intensity_km_per_mol": 13588, "highest_polar_longitudinal_frequency_cm-1": 1135, "lines": [{"frequency_cm-1": 102, "symmetry": "E (⊥ c)", "relative_intensity": 0, "raman_active": true, "kinetic_energy": "Cl 47%, Na 26%, O 21%"}, {"frequency_cm-1": 102, "symmetry": "B (∥ c)", "relative_intensity": 0, "raman_active": true, "kinetic_energy": "O 52%, Cl 26%, Na 18%"}, {"frequency_cm-1": 108, "symmetry": "A", "relative_intensity": null, "raman_active": true, "kinetic_energy": "O 43%, Na 37%, Si 20%"}, {"frequency_cm-1": 111, "symmetry": "E (⊥ c)", "relative_intensity": 0, "raman_active": true, "kinetic_energy": "O 43%, Na 26%"}, {"frequency_cm-1": 116, "symmetry": "B (∥ c)", "relative_intensity": 0, "raman_active": true, "kinetic_energy": "Cl 38%, O 38%"}, {"frequency_cm-1": 125, "symmetry": "E (⊥ c)", "relative_intensity": 1, "raman_active": true, "kinetic_energy": "O 64%, Na 19%"}, {"frequency_cm-1": 163, "symmetry": "A", "relative_intensity": null, "raman_active": true, "kinetic_energy": "Na 83%"}, {"frequency_cm-1": 166, "symmetry": "B (∥ c)", "relative_intensity": 0, "raman_active": true, "kinetic_energy": "Na 91%"}, {"frequency_cm-1": 181, "symmetry": "E (⊥ c)", "relative_intensity": 3, "raman_active": true, "kinetic_energy": "Na 65%, O 18%"}, {"frequency_cm-1": 185, "symmetry": "A", "relative_intensity": null, "raman_active": true, "kinetic_energy": "Na 87%"}, {"frequency_cm-1": 202, "symmetry": "E (⊥ c)", "relative_intensity": 2, "raman_active": true, "kinetic_energy": "Na 72%"}, {"frequency_cm-1": 206, "symmetry": "B (∥ c)", "relative_intensity": 0, "raman_active": true, "kinetic_energy": "Na 79%, Cl 18%"}, {"frequency_cm-1": 209, "symmetry": "A", "relative_intensity": null, "raman_active": true, "kinetic_energy": "O 45%, Na 44%"}, {"frequency_cm-1": 212, "symmetry": "B (∥ c)", "relative_intensity": 5, "raman_active": true, "kinetic_energy": "Na 69%, O 22%"}, {"frequency_cm-1": 229, "symmetry": "E (⊥ c)", "relative_intensity": 5, "raman_active": true, "kinetic_energy": "Na 57%, O 30%"}, {"frequency_cm-1": 239, "symmetry": "B (∥ c)", "relative_intensity": 0, "raman_active": true, "kinetic_energy": "Si 48%, O 41%"}, {"frequency_cm-1": 253, "symmetry": "A", "relative_intensity": null, "raman_active": true, "kinetic_energy": "O 54%, Na 25%, Si 21%"}, {"frequency_cm-1": 276, "symmetry": "A", "relative_intensity": null, "raman_active": true, "kinetic_energy": "O 80%, Na 19%"}, {"frequency_cm-1": 290, "symmetry": "E (⊥ c)", "relative_intensity": 0, "raman_active": true, "kinetic_energy": "O 79%"}, {"frequency_cm-1": 294, "symmetry": "B (∥ c)", "relative_intensity": 0, "raman_active": true, "kinetic_energy": "O 88%"}, {"frequency_cm-1": 315, "symmetry": "B (∥ c)", "relative_intensity": 0, "raman_active": true, "kinetic_energy": "O 84%"}, {"frequency_cm-1": 324, "symmetry": "E (⊥ c)", "relative_intensity": 0, "raman_active": true, "kinetic_energy": "O 92%"}, {"frequency_cm-1": 325, "symmetry": "A", "relative_intensity": null, "raman_active": true, "kinetic_energy": "O 85%, Si 15%"}, {"frequency_cm-1": 391, "symmetry": "E (⊥ c)", "relative_intensity": 1, "raman_active": true, "kinetic_energy": "O 64%, Si 18%, Al 15%"}, {"frequency_cm-1": 392, "symmetry": "B (∥ c)", "relative_intensity": 0, "raman_active": true, "kinetic_energy": "O 80%"}, {"frequency_cm-1": 438, "symmetry": "A", "relative_intensity": null, "raman_active": true, "kinetic_energy": "O 56%, Si 42%"}, {"frequency_cm-1": 444, "symmetry": "E (⊥ c)", "relative_intensity": 2, "raman_active": true, "kinetic_energy": "O 70%"}, {"frequency_cm-1": 459, "symmetry": "B (∥ c)", "relative_intensity": 12, "raman_active": true, "kinetic_energy": "O 66%"}, {"frequency_cm-1": 463, "symmetry": "E (⊥ c)", "relative_intensity": 37, "raman_active": true, "kinetic_energy": "O 60%, Si 38%"}, {"frequency_cm-1": 464, "symmetry": "A", "relative_intensity": null, "raman_active": true, "kinetic_energy": "O 88%"}, {"frequency_cm-1": 487, "symmetry": "B (∥ c)", "relative_intensity": 5, "raman_active": true, "kinetic_energy": "O 84%"}, {"frequency_cm-1": 511, "symmetry": "A", "relative_intensity": null, "raman_active": true, "kinetic_energy": "O 97%"}, {"frequency_cm-1": 557, "symmetry": "A", "relative_intensity": null, "raman_active": true, "kinetic_energy": "O 65%, Si 35%"}, {"frequency_cm-1": 616, "symmetry": "E (⊥ c)", "relative_intensity": 3, "raman_active": true, "kinetic_energy": "O 43%, Si 28%"}, {"frequency_cm-1": 630, "symmetry": "A", "relative_intensity": null, "raman_active": true, "kinetic_energy": "Si 57%, O 43%"}, {"frequency_cm-1": 656, "symmetry": "B (∥ c)", "relative_intensity": 2, "raman_active": true, "kinetic_energy": "Be 30%, Al 27%, O 27%"}, {"frequency_cm-1": 725, "symmetry": "E (⊥ c)", "relative_intensity": 24, "raman_active": true, "kinetic_energy": "Si 46%, O 27%, Al 24%"}, {"frequency_cm-1": 741, "symmetry": "B (∥ c)", "relative_intensity": 6, "raman_active": true, "kinetic_energy": "Be 45%, O 28%, Si 18%", "motion": "stretches Be–O"}, {"frequency_cm-1": 766, "symmetry": "E (⊥ c)", "relative_intensity": 19, "raman_active": true, "kinetic_energy": "Be 64%, O 21%", "motion": "stretches Be–O"}, {"frequency_cm-1": 780, "symmetry": "B (∥ c)", "relative_intensity": 6, "raman_active": true, "kinetic_energy": "Si 75%, O 25%", "motion": "stretches Si–O"}, {"frequency_cm-1": 946, "symmetry": "B (∥ c)", "relative_intensity": 5, "raman_active": true, "kinetic_energy": "O 77%, Si 19%", "motion": "stretches Si–O"}, {"frequency_cm-1": 974, "symmetry": "E (⊥ c)", "relative_intensity": 100, "raman_active": true, "kinetic_energy": "O 73%, Si 25%", "motion": "stretches Si–O"}, {"frequency_cm-1": 984, "symmetry": "A", "relative_intensity": null, "raman_active": true, "kinetic_energy": "O 79%, Si 21%", "motion": "stretches Si–O"}, {"frequency_cm-1": 1038, "symmetry": "B (∥ c)", "relative_intensity": 63, "raman_active": true, "kinetic_energy": "O 62%, Si 38%", "motion": "stretches Si–O"}, {"frequency_cm-1": 1048, "symmetry": "E (⊥ c)", "relative_intensity": 24, "raman_active": true, "kinetic_energy": "O 67%, Si 32%", "motion": "stretches Si–O"}, {"frequency_cm-1": 1050, "symmetry": "A", "relative_intensity": null, "raman_active": true, "kinetic_energy": "O 75%, Si 25%", "motion": "stretches Si–O"}, {"frequency_cm-1": 1061, "symmetry": "B (∥ c)", "relative_intensity": 1, "raman_active": true, "kinetic_energy": "O 84%", "motion": "stretches Si–O"}, {"frequency_cm-1": 1068, "symmetry": "E (⊥ c)", "relative_intensity": 1, "raman_active": true, "kinetic_energy": "O 77%, Si 20%", "motion": "stretches Si–O"}, {"frequency_cm-1": 1137, "symmetry": "A", "relative_intensity": null, "raman_active": true, "kinetic_energy": "O 66%, Si 34%", "motion": "stretches Si–O"}]}, "ground_state": {"method": "r²SCAN", "program": "dft", "energy_above_hull_meV_per_atom": 0, "magnetic_order": "none"}, "notes_on_the_results": {"notes": ["The Born charges, as means over directions and each element's atoms, are 1.04 for Na, 1.98 for Be, 2.65 for Al, 3.05 for Si, −1.66 for O and −1.00 for Cl. A line's dipole needn't follow from the mean Born charges, since their principal values run from −2.79 to −1.09 for O.", "The remaining notes are on the crystal's structure and ground state.", "Learned potentials relaxed some other structures of this formula and put them higher, and DFT didn't calculate them, so one may still be lower."]}, "run_times": {"this_property": ["r²SCAN DFPT Γ-point phonons, permittivity and Born charges with their ground state (23 atoms, 3×3×3 k-mesh, further k-points of its own for the field's response): 35 s on 16 vCPUs (AMD EPYC)."]}}